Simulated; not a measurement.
{"formula": "AuAsTe", "space_group": "Cm", "property": "Bader charges", "method": {"name": "r²SCAN+rVV10, with Bader's analysis of the density", "program": "our DFT code", "known_error": "In our tests on over 100 crystals, our DFT code's and VASP's mean charges of an element differed by 0.01 e in the median, and by about 0.3 e at most, in perchlorates, where our DFT code's match a calculation with all the electrons."}, "notes": ["A Bader charge is not an oxidation state: in a salt it's usually smaller, and in an alloy it also counts how the atoms share the space.", "Our own script averages the atoms' charges, and gives any maximum of the density on a bond between two like atoms of a non-metal or metalloid to those atoms.", "Electrons between the atoms, as in an electride, count as an atom's unless the density has a maximum there.", "The values leave out spin–orbit coupling."], "values": {"mean_charges_e": {"Au": -0.22, "As": 0.08, "Te": 0.14}, "mean_basin_volumes_Å3": {"Au": 22.4, "As": 22.6, "Te": 28.3}}, "structure": {"cell": {"a": 7.924, "b": 6.164, "c": 6.311, "beta": 107.96}, "sites": [["Au", "4b", 0, 0.2493, 0], ["As", "4b", 0.1866, 0.2993, 0.7375], ["Te", "4b", 0.3256, 0.2548, 0.3121]], "relaxed_in": "r²SCAN+rVV10", "starting_structure": "a calculated one from the Alexandria database"}, "ground_state": {"method": "r²SCAN+rVV10", "program": "our DFT code", "energy_above_hull_meV_per_atom": 63, "magnetic_order": "none"}, "run_times": {"this_property": ["Our DFT code, r²SCAN+rVV10 single point with Bader charges (6 atoms, 594 k-points): 23 s on 16 vCPUs (Intel Xeon)."]}}